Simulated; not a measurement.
{"property": "energy of a planar fault", "host": "GaN", "host_structure": "wurtzite", "fault": "I2 stacking fault on (0 0 0 1)", "condition": "10×10²⁰ free electrons per cm³", "series": ["The I2 stacking fault on (0 0 0 1) in wurtzite GaN, by free carriers"], "definition": "The energy is the excess over the perfect crystal, for each unit of the fault's area. The carriers have a uniform background of opposite charge in place of dopants, in the neutral crystal's lattice. The smearing weakens their binding, and a deep level can draw only on the carriers of this short cell.", "method": "r²SCAN, with plane waves and PAW, in a periodic cell of 40 atoms with no vacuum, and one fault in its 52 Å. The stacking defines the structure, so none was searched for. The atoms and the cell relaxed along the normal, keeping the threefold symmetry. The plane waves faded out smoothly about a cutoff of 510 eV, with Gaussian smearing of 0.1 eV, and energies are taken to zero width. It was relaxed on 16×16×1 (generalised) k-points, and its energy is on 32×32×2 (generalised). The DFT code's search for lower electronic states ran on each final structure, and included magnetic ones. HSE06, PBEsol and LDA repeated it as single points on r²SCAN's structures, at 480, 480 and 480 eV. The structures were scaled by 1.000 for PBEsol and 0.991 for LDA, which brings the pure host to that functional's own volume. HSE06 took the coarser mesh, and its energies add r²SCAN's change from that to the finer one. There is no spin–orbit coupling, and no vibration or temperature. Neighbours are listed out to 2.37 Å, or to 1.22 times the nearest one's distance if that is more.", "known_errors": "Against measured intrinsic, I2 and single Shockley faults in 20 semiconductors, the median error was 10% (6 mJ/m²) in r²SCAN, 11% in HSE06, 18% in PBEsol and 29% in LDA. r²SCAN missed by a factor of 1.7 to 4.6 in ZnO, where it was low, and in GaN, InN, BeO, ZnS and ZnSe, where it was high. Other stackings' energies weren't checked. Cells half as long again moved 14 faults' energies by 1.2 mJ/m² (0.5%) on average, and at most by 9 (2.5%). The effect of strain or of carriers hasn't been checked against measurements.", "fault_energy_mJ_per_m2": {"r2SCAN": 35.6, "HSE06": 53.0, "PBEsol": 27.7, "LDA": 24.3}, "agreement": "The methods agree on the sign. They span 28.7, or 82% of their mean size.", "at_the_fault_r2SCAN": {"energy_for_each_cell_of_the_plane_meV": 19.5, "area_of_that_cell_ang2": 8.78, "on_the_coarser_mesh_mJ_per_m2": 41.9, "expansion_along_the_normal_ang": 0.002, "layers_by_cubic_or_hexagonal_stacking": "hhhhhhhhhcchhhhhhhhh", "nearest_inequivalent_atoms": [{"element": "Ga", "height_ang": -4.87, "stacking": "hexagonal", "neighbours_ang": "4 N at 1.948", "bader_charge_e": 1.65}, {"element": "N", "height_ang": -2.92, "stacking": "hexagonal", "neighbours_ang": "4 Ga at 1.948", "bader_charge_e": -1.67}, {"element": "Ga", "height_ang": -2.28, "stacking": "cubic", "neighbours_ang": "4 N at 1.948", "bader_charge_e": 1.65}, {"element": "N", "height_ang": -0.32, "stacking": "cubic", "neighbours_ang": "4 Ga at 1.948", "bader_charge_e": -1.66}, {"element": "Ga", "height_ang": 0.32, "stacking": "cubic", "neighbours_ang": "3 N at 1.947, 1 N at 1.953", "bader_charge_e": 1.64}, {"element": "N", "height_ang": 2.27, "stacking": "cubic", "neighbours_ang": "3 Ga at 1.947, 1 Ga at 1.953", "bader_charge_e": -1.67}, {"element": "Ga", "height_ang": 2.91, "stacking": "hexagonal", "neighbours_ang": "3 N at 1.947, 1 N at 1.953", "bader_charge_e": 1.64}, {"element": "N", "height_ang": 4.87, "stacking": "hexagonal", "neighbours_ang": "3 Ga at 1.946, 1 Ga at 1.953", "bader_charge_e": -1.68}]}, "perfect_crystal_r2SCAN": {"space_group": "P6_3mc (186)", "unstrained_cell_to_which_the_indices_refer": {"a_ang": 3.184, "b_ang": 3.184, "c_ang": 5.184, "alpha": 90.0, "beta": 90.0, "gamma": 120.0}, "bulk_modulus_at_fixed_shape_and_sites_GPa": 197, "unstrained_gap_eV": 2.37, "atoms": [{"element": "N", "neighbours_ang": "3 Ga at 1.946, 1 Ga at 1.953", "bader_charge_e": -1.68}, {"element": "Ga", "neighbours_ang": "3 N at 1.946, 1 N at 1.953", "bader_charge_e": 1.65}]}, "structure_r2SCAN": {"space_group": "R3m (160)", "cell_ang": [[3.184, 0.0, 0.0], [1.592, 2.757, 0.0], [-1.592, -0.919, 51.845]], "atoms_ang": ["Ga 0.000 0.000 -0.001", "N 0.000 0.000 1.952", "Ga 1.592 0.919 2.591", "N 1.592 0.919 4.544", "Ga 0.000 0.000 5.183", "N 0.000 0.000 7.136", "Ga 1.592 0.919 7.775", "N 1.592 0.919 9.728", "Ga 0.000 0.000 10.367", "N 0.000 0.000 12.320", "Ga 1.592 0.919 12.960", "N 1.592 0.919 14.912", "Ga 0.000 0.000 15.552", "N 0.000 0.000 17.503", "Ga 1.592 0.919 18.144", "N 1.592 0.919 20.094", "Ga 0.000 0.000 20.737", "N 0.000 0.000 22.686", "Ga 1.592 0.919 23.328", "N 1.592 0.919 25.279", "Ga 3.184 1.838 25.921", "N 3.184 1.838 27.874", "Ga 0.000 0.000 28.516", "N 0.000 0.000 30.469", "Ga 3.184 1.838 31.108", "N 3.184 1.838 33.061", "Ga 0.000 0.000 33.700", "N 0.000 0.000 35.653", "Ga 3.184 1.838 36.292", "N 3.184 1.838 38.245", "Ga 0.000 0.000 38.884", "N 0.000 0.000 40.837", "Ga 3.184 1.838 41.476", "N 3.184 1.838 43.429", "Ga 0.000 0.000 44.068", "N 0.000 0.000 46.021", "Ga 3.184 1.838 46.660", "N 3.184 1.838 48.613", "Ga 0.000 0.000 49.252", "N 0.000 0.000 51.205"]}, "run_times": ["r²SCAN relaxation of the perfect crystal, in the DFT code (4 atoms): 12 s on 8 vCPUs (AMD EPYC).", "r²SCAN relaxation of a fault, with single points of it and of the perfect crystal, in the DFT code (40 atoms): 496 s on 16 vCPUs (AMD EPYC).", "HSE06 single points on r²SCAN's structures, in the DFT code (40 atoms): 45 s on one H200.", "PBEsol search for the perfect crystal's volume, in the DFT code (4 atoms): 4 s on 8 vCPUs (AMD EPYC).", "PBEsol single points on r²SCAN's structures, in the DFT code (40 atoms): 150 s on 32 vCPUs (AMD EPYC).", "LDA search for the perfect crystal's volume, in the DFT code (4 atoms): 4 s on 8 vCPUs (AMD EPYC).", "LDA single points on r²SCAN's structures, in the DFT code (40 atoms): 147 s on 32 vCPUs (AMD EPYC)."]}